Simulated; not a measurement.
{"formula": "Ba2AgAu3Ga4", "space_group": "P-4m2", "property": "orbital make-up of the electronic states", "method": {"name": "r²SCAN, with Löwdin's projections of the states", "program": "our DFT code", "known_error": "In our tests on 61 crystals, our DFT code and VASP agreed within 0.05 eV on a centre and 1 point on a share nine times in ten, but another choice of orbitals often changes a share by 10 to 60% of itself, and typically moves a centre by 0.1 eV, or by 0.3 for an early metal's d and 0.7 for a metal's p."}, "notes": ["Our DFT code projects the states on free atoms' orbitals, made orthogonal by Löwdin's method, and our own script averages over energy, so counts and shares are approximate.", "A shell's centre is the mean energy of the middle 80% of its filled states, over all its element's atoms, and its marks are the means around their 10% and 90% points. Its count includes its share of the bonds, so a formally empty shell has one too.", "Energies are from the Fermi level, and states are counted down to −12 eV, or −17 for Ba 5p, Ga 4s and Ga 4p. A shell may have gaps between its marks, so its centre is a mean and needn't be a level. Weight in a distant band can pull a mark far out, and the centre too.", "Densities of states are of both spins, and are converged to about 5%, except beside narrow peaks and in dips. Those at the Fermi level are averaged over about 0.1 eV, so beside a steep edge they take in its tail.", "The rest of the states lies in shells that aren't named, such as most elements' outer s, or in no orbital, as between the atoms. Most metals' empty p shells aren't projected on, so their neighbours' counts and shares take in part of that weight.", "The empty d shell of Ba is projected on for the shares, and not for the counts.", "The d shell of Ba is wide enough to take in part of the neighbours' states, so its weight at the Fermi level can be too high.", "These states are calculated without spin–orbit coupling, which would split Au 5d and Ba 5p."], "values": {"filled_shells": {"Ba 5p": {"electrons_per_atom": 6.0, "centre_eV": -13.52, "lower_mark_eV": -13.6, "upper_mark_eV": -12.6}, "Ag 4d": {"electrons_per_atom": 9.8, "centre_eV": -5.19, "lower_mark_eV": -6.0, "upper_mark_eV": -4.4}, "Au 5d": {"electrons_per_atom": 9.6, "centre_eV": -4.9, "lower_mark_eV": -5.9, "upper_mark_eV": -3.9}, "Ga 4s": {"electrons_per_atom": 1.5, "centre_eV": -6.06, "lower_mark_eV": -8.4, "upper_mark_eV": -1.6}, "Ga 4p": {"electrons_per_atom": 2.5, "centre_eV": -2.69, "lower_mark_eV": -7.1, "upper_mark_eV": -0.2}}, "states_at_the_fermi_level_per_eV_per_atom": 0.56, "mean_states_per_eV_per_atom_in_ranges_from_the_fermi_level": {"−1.5 to 0 eV": 0.44, "−0.3 to 0 eV": 0.58, "0 to 0.3 eV": 0.51, "0 to 1.5 eV": 0.43}, "shares_at_the_fermi_level_percent": {"Ga 4p": 56, "Ba 5d": 25, "Au 5d": 6, "Ga 4s": 4, "Ag 4d": 1, "the rest": 9}, "states_at_the_fermi_level_per_eV_per_atom_of_its_element": {"Ba 5d": 0.69, "Ag 4d": 0.078, "Au 5d": 0.1, "Ga 4s": 0.05, "Ga 4p": 0.78}}, "structure": {"cell": {"a": 4.675, "c": 10.474}, "sites": [["Ba", "2g", 0, 0.5, 0.2528], ["Ag", "1a", 0, 0, 0], ["Au", "1b", 0.5, 0.5, 0], ["Au", "2g", 0, 0.5, 0.6242], ["Ga", "1c", 0.5, 0.5, 0.5], ["Ga", "1d", 0, 0, 0.5], ["Ga", "2g", 0, 0.5, 0.8784]], "relaxed_in": "r²SCAN", "starting_structure": "a calculated one from the Alexandria database"}, "ground_state": {"method": "r²SCAN", "program": "our DFT code", "energy_above_hull_meV_per_atom": 19, "magnetic_order": "none"}, "notes_on_the_results": {"notes": ["Within 1.5 eV of the Fermi level the density of states, per eV and atom and averaged over about 0.1 eV, is highest (0.60) at −0.10 eV. Within 1.5 eV of the Fermi level it is lowest (0.32) at the upper end of that range."]}, "run_times": {"this_property": ["Our DFT code, r²SCAN single point with density of states, 2 runs (10 atoms, 256 k-points, 1,372-point k-mesh for the density of states): 37 to 44 s each on 16 vCPUs (AMD EPYC).", "Of these, the runs added for the analysis of the shells (methods run: r²SCAN) used 12 vCPU-minutes.", "Of these, the runs added for the analysis of the Fermi level (methods run: r²SCAN) used 9.9 vCPU-minutes.", "A calculation may also rest on runs that weren't added for it."]}}